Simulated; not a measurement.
{"formula": "Ba3In2P4", "space_group": "C2/c", "property": "point defect", "of": {"defect": "In vacancy"}, "method": {"name": "r²SCAN+rVV10 supercell at one k-point, searched from several starting structures in PBEsol, corrected for its size, and set against HSE06's band edges", "program": "VASP 6.6.1, with our DFT code for the band edges and the permittivity, and pydefect 0.10.1 for the correction"}, "notes": ["Charges from +3 to −3 were calculated, in a supercell of 54 atoms whose images lie 10.9 Å apart. There, at one mean-value k-point, away from Γ, VASP relaxed 51 defect structures with PBEsol, and then, with r²SCAN+rVV10, the best at each charge that the defect held. A relaxation stops, often at its first step in the second functional, once it is predicted to gain under 4 meV more in the first or 8 meV in the second, and that gain is counted. One that runs out of steps may have up to 50 meV left. The size correction (after Kumagai and Oba) uses a static permittivity of 16 to 21 by axis.", "The remaining notes are on the crystal's structure and ground state.", "The gap in r²SCAN+rVV10 is typically 20 to 30% too narrow, by our tests."], "caution": "Some of these results are doubtful; see the notes after them.", "values": {"host_band_gap_eV": 1.82, "stable_charges": [3, 1, -1, -3], "further_charges_may_be_stable": true, "transition_levels": [{"charges": "+3/+1", "above_valence_band_eV": 0.24, "below_conduction_band_eV": 1.58}, {"charges": "+1/-1", "above_valence_band_eV": 0.75, "below_conduction_band_eV": 1.07}, {"charges": "-1/-3", "above_valence_band_eV": 1.03, "below_conduction_band_eV": 0.79}], "formation_energy_with_fermi_level_at_valence_band_top_eV": {"+3": 0.85, "+2": 1.11, "+1": 1.34, "0": 2.11, "-1": 2.84, "-3": 4.89}, "formation_energy_with_fermi_level_in_mid_gap_eV": 1.93, "growth_for_these_energies": {"favours_the_defect": "most", "chemical_potentials_from_elements_at_0_K_eV": {"In": -0.47}, "in_equilibrium_with": ["solid Ba₃P₄ from the Materials Project"]}, "opposite_growth": {"chemical_potentials_from_elements_at_0_K_eV": {"In": -0.2}, "in_equilibrium_with": ["solid BaIn₂P₂ from the Materials Project", "solid BaInP from Alexandria"], "adds_to_formation_energy_eV": 0.26}, "capture_of_a_carrier": {"charge_before": 1, "captures": "electron", "zero_phonon_line_eV": 1.05, "relaxation_energy_eV": 0.68, "mean_phonon_energy_meV": 12, "huang_rhys_factor": 56.0, "classical_barrier_to_nonradiative_capture_eV": 0.05, "emission_peak_if_radiative_eV": null, "emission_width_at_300_K_eV": null}}, "structure": {"cell": {"a": 14.012, "b": 10.871, "c": 7.07, "beta": 90.14}, "sites": [["Ba", "4e", 0, 0.0989, 0.25], ["Ba", "8f", 0.1225, 0.3705, 0.5438], ["In", "8f", 0.2037, 0.1224, 0.9158], ["P", "8f", 0.1162, 0.3253, 0.027], ["P", "8f", 0.1581, 0.0854, 0.568]], "relaxed_in": "r²SCAN+rVV10", "starting_structure": "a calculated one from the Materials Project"}, "ground_state": {"method": "r²SCAN+rVV10", "program": "our DFT code", "energy_above_hull_meV_per_atom": 0, "magnetic_order": "none"}, "notes_on_the_results": {"notes": ["Aligned by the mean electrostatic potential, HSE06's valence-band top lies 0.22 eV below r²SCAN+rVV10's, and its conduction-band bottom 0.18 eV above r²SCAN+rVV10's, whose gap is 1.42 eV with the supercell's settings. Unless it is said below, a deep level stays put while those edges move, so its depth changes by that edge's shift.", "The level (+3/+1) takes more than one electron at once, but there the charge +2 lies 0.02 eV higher, so near that a negative U isn't shown. The level (+1/−1) takes more than one electron at once, but there the charge 0 lies 0.02 eV higher, so near that a negative U isn't shown. The level (−1/−3) takes more than one electron at once (negative U), and there the charge −2 lies 0.33 eV higher with its hole self-trapped (and its self-interaction taken out).", "At a charge of −3, its 4 nearest P (at first 2.57 to 2.64 Å away) move by up to 0.4 Å outwards and 0.1 Å inwards. At a charge of −1, one P atom nearby moves 2.3 Å, into the empty site, and then has 2 P at 2.23 Å. At a charge of +1, one P atom nearby moves 2.1 Å, into the empty site, and then has 2 P at 2.23 Å. At a charge of +3, one P atom nearby moves 2.5 Å, into the empty site, and then has 3 P at 2.23 to 2.28 Å.", "At a charge of +1 the defect can capture an electron from the conduction-band bottom, which frees 1.05 eV. The atoms then move, by 8.9 amu^½ Å in mass-weighted distance, and give 0.68 eV to phonons, so the emission peaks at 0.37 eV. Of that relaxation, 0.07 eV is the correction for the cell's size, mostly for the ions' polarisation beyond it. The motion and its forces are only those within the cell. By the forces that set off that motion, the phonons' mean energy is 12 meV, and so the Huang–Rhys factor is 56. That makes the band 0.21 eV wide at half its height in the cold, and 0.45 eV at 300 K. The two states' parabolas cross 0.05 eV up, which is the classical barrier to capture without light. Any error in HSE06's gap passes into these energies. This capture is at the level (+1/0), 0.77 eV above the valence-band top and 1.05 eV below the conduction-band bottom. That isn't among the levels above, since the state at a charge of 0 misses being stable by 0.02 eV where it comes nearest. In that state, with one unpaired electron and 33% of the atoms' spin on one In, one P atom nearby moves 2.2 Å, into the empty site, and then has 2 P at 2.22 Å. Stiff modes rule the phonons' mean energy, so the Huang–Rhys factor is a lower bound. By these energies so much of what the capture frees goes to phonons that it would hardly give light, so its peak and width are only for information. In our tests in GaN, this method's emission peaks were 0.15 to 0.9 eV too low.", "At a charge of −1 or above, the vacancy's holes can bond the anions around it in many ways. So further starting structures brought those anions together, or moved one towards the empty site. The most promising new structures, if any, were also relaxed in r²SCAN+rVV10, and count where it finds them clearly lower. A still lower one isn't ruled out. That near the valence-band top, and at so high a charge, (+3/+1) may not lie in the gap at all, given the error of the correction for the cell's size.", "With the Fermi level at the valence-band top, the formation energy is 4.20 eV at a charge of −2. By these runs that charge is never stable.", "With the Fermi level less than 0.19 eV below the conduction-band bottom its energy is below zero, so it would form until it had pushed the Fermi level back.", "At a charge of +3 it has in effect become P on In's site beside a vacancy of P. No barrier to that change was calculated, so a plain vacancy may persist, with other levels. Only the nearest neighbours are listed, so longer bonds may be left out.", "The remaining notes are on the crystal's structure and ground state.", "Learned potentials relaxed some other structures of this formula and put them higher, and DFT didn't calculate them, so one may still be lower."], "on_the_method": {"known_error": "This sort of defect wasn't checked systematically, but donors' levels deeper than 0.1 eV were 0.4 eV from measured ones on average, and anion vacancies' 0.6 eV; formation energies were 0.5 eV off for Schottky and Frenkel pairs, nearly all in halides, and a like calculation of neutral oxygen vacancies was 0.8 eV off."}}, "run_times": {"this_property": ["Our DFT code, r²SCAN single point (18 atoms, 24 k-points): 9 s on 4 vCPUs (AMD EPYC).", "Our DFT code, r²SCAN single point (18 atoms, 90 k-points): 9 s on 16 vCPUs (AMD EPYC).", "Our DFT code, r²SCAN single point with band energies, 3 runs (18 atoms, 24 k-points): from 9 s (bands at 15 k-points) to 17 s (bands at 58 k-points) on 16 vCPUs (AMD EPYC), summing to 36 s.", "Our DFT code, HSE06 single point with band energies (18 atoms, 30 k-points, bands at 3 k-points): 4.6 min on 32 vCPUs (AMD EPYC).", "Our DFT code, r²SCAN single point with band energies (18 atoms, 36 k-points, bands at 4 k-points): 23 s on 4 vCPUs (AMD EPYC).", "Our DFT code, r²SCAN DFPT Γ-point phonons, permittivity and Born charges with their ground state (18 atoms, 30 k-points, further k-points of its own for the field's response): 2.4 min on 16 vCPUs (AMD EPYC).", "pydefect, finite-size charge corrections, 67 runs: 2 to 4 s each on 4 vCPUs, summing to 2.7 min.", "Its runs, timed or not, include those on the perfect crystal, and any on an element, but not those behind its hull of competing phases."]}}